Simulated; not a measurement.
{"formula": "Cs3Ba2PaTe6", "space_group": "C2/m", "property": "electric field gradients and quadrupole couplings", "method": {"name": "r²SCAN+rVV10", "program": "dft", "known_error": "In our tests on 74 crystals, 83 quadrupole couplings of various elements lay typically 10% from the measured ones, and within 25% four times in five, though small ones can be far off."}, "notes": ["The gradients are for atoms at rest. Vzz is the tensor's principal value of largest size. A coupling is the size of eQVzz/h, for the isotope's tabulated quadrupole moment Q (Stone, IAEA, INDC(NDS)-0833, 2021). A site's number counts its element's sites in the structure's order. The gradients are calculated with harder PAW data than usual, which can change the gradients at elements other than Pa by about a tenth.", "Spin–orbit coupling is left out, which can move the gradients at and beside Pa and Te. In our tests it moved some heavy elements' by next to nothing, and Bi's in Bi₂Se₃ by over half.", "The remaining notes are on the crystal's structure and ground state.", "Few compounds of Pa have been made, so a missing competing phase is likelier than usual.", "The gap in r²SCAN+rVV10 is typically 20 to 30% too narrow, by our tests.", "With spin–orbit coupling a gap in r²SCAN+rVV10 is usually too narrow, so it needn't be nearer the real one than the gap without."], "values": {"sites": {"Cs1": {"Vzz_1e21_V_per_m2": -9.06, "asymmetry": 0.27, "isotope": "133Cs", "quadrupole_coupling_size_MHz": 0.751, "highest_NQR_line_MHz": 0.16}, "Cs2": {"Vzz_1e21_V_per_m2": -6.85, "asymmetry": 0.09, "isotope": "133Cs", "quadrupole_coupling_size_MHz": 0.568, "highest_NQR_line_MHz": 0.122}, "Ba": {"Vzz_1e21_V_per_m2": 3.59, "asymmetry": 0.27, "isotope": "137Ba", "quadrupole_coupling_size_MHz": 20.5, "highest_NQR_line_MHz": 10.4}, "Pa": {"Vzz_1e21_V_per_m2": 0.96, "asymmetry": 0.5, "Vzz_axis": "along a"}, "Te1": {"Vzz_1e21_V_per_m2": 4.29, "asymmetry": 0.2}, "Te2": {"Vzz_1e21_V_per_m2": 4.16, "asymmetry": 0.32}}}, "structure": {"cell": {"a": 8.468, "b": 14.591, "c": 9.178, "beta": 107.78}, "sites": [["Cs", "2a", 0, 0, 0], ["Cs", "4g", 0, 0.3215, 0], ["Ba", "4h", 0, 0.165, 0.5], ["Pa", "2d", 0, 0.5, 0.5], ["Te", "4i", 0.2771, 0, 0.7048], ["Te", "8j", 0.2132, 0.3525, 0.699]], "relaxed_in": "r²SCAN+rVV10", "starting_structure": "a calculated one from the Alexandria database"}, "ground_state": {"method": "r²SCAN+rVV10", "program": "dft", "energy_above_hull_meV_per_atom": 0, "magnetic_order": "none"}, "run_times": {"this_property": ["r²SCAN+rVV10 single point with electric field gradients (12 atoms, 84 k-points, 800 eV cutoff): 63 s on 16 vCPUs (Intel Xeon)."]}}